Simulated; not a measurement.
{"formula": "Ba2Zn2P3", "space_group": "C2/m", "property": "effective masses", "method": {"name": "r²SCAN+rVV10 without spin–orbit coupling or phonons, as the bare bands' conductivity masses, averaged over each edge's carriers at 300 K", "program": "The DFT code and BoltzTraP2 26.3.1"}, "notes": ["A carrier's mass is the harmonic mean over directions.", "The distance to the next band is the least at one k-point, among the states within 0.1 eV of the edge.", "Coordinates of k are in the reciprocal axes of the conventional cell."], "caution": "Some of these results are doubtful; see the notes after them.", "structure": {"cell": {"a": 16.617, "b": 4.233, "c": 11.965, "beta": 126.43}, "sites": [["Ba", "4i", 0.1103, 0, 0.4504], ["Ba", "4i", 0.2297, 0, 0.8331], ["Zn", "4i", 0.0845, 0, 0.1393], ["Zn", "4i", 0.464, 0, 0.1814], ["P", "4i", 0.1006, 0, 0.949], ["P", "4i", 0.361, 0, 0.7257], ["P", "4i", 0.4372, 0, 0.3856]], "relaxed_in": "r²SCAN+rVV10", "starting_structure": "a calculated one, made by putting other elements into a structure from the Materials Project or the Crystallography Open Database and relaxing it with the learned potential PET-OMat"}, "values": {"electron_mass_mₑ": 0.48, "electron_masses_by_direction_mₑ": {"along b": 0.22, "at 19° from c": 1.1, "at 19° from the normal to the bc plane": 1.3}, "electron_density_of_states_mass_mₑ": 1.0, "effective_density_of_conduction_states_at_300_K_per_cm3": 2.5e+19, "conduction_bottom_at": "near k = (0.78, 0, −0.1)", "distance_to_the_next_conduction_band_eV": 0.18, "hole_mass_mₑ": 0.56, "hole_masses_by_direction_mₑ": {"along b": 0.27, "at 7° from the normal to the ab plane": 0.6, "at 7° from a": 20}, "hole_density_of_states_mass_mₑ": 1.5, "effective_density_of_valence_states_at_300_K_per_cm3": 4.5e+19, "valence_top_at": "near k = (0.5, 0, 0.2)", "distance_to_the_next_valence_band_eV": 0.58}, "ground_state": {"method": "r²SCAN+rVV10", "program": "dft", "energy_above_hull_meV_per_atom": 29, "magnetic_order": "none"}, "notes_on_the_results": {"notes": ["The gap of these bands, 0.22 eV, is well under HSE06's with spin–orbit coupling, 0.60, so a light band's mass is probably too light.", "The remaining notes are on the crystal's structure and ground state.", "In r²SCAN+rVV10, a gap as narrow as this crystal's is often half the real one, or less."], "on_the_method": {"known_error": "These bands' gap is far from HSE06's, which our tests don't cover, and a light band's mass can then be off by a factor of two or more."}}, "run_times": {"this_property": ["r²SCAN+rVV10 single point with band energies, 7 runs (14 atoms, 81 k-points): from 7 s (bands at 2 k-points) to 24 s (bands at 320 k-points) on 16 vCPUs (AMD EPYC), summing to 1.8 min.", "BoltzTraP2, band interpolation and Boltzmann transport (14 atoms, 3 bands, 592 irreducible k-points): 26 s on 4 vCPUs (AMD EPYC).", "Together these used 31 vCPU-minutes."]}}